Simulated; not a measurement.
{"formula": "SiP", "space_group": "Cmc2_1", "property": "relaxed structure and ground state", "method": {"name": "B3LYP", "program": "dft", "in_general": "The crystal is relaxed with density functional theory in a plane-wave PAW code, using B3LYP, a hybrid functional that was fitted to molecules, with a fifth of exact exchange, with spin. DFT starts from a learned potential's guess (PET-MAD or PET-OMat) where that lies near the starting structure, and from the starting structure too where the guess goes far. A few collinear magnetic orders are tried wherever a moment survives, and the relaxation keeps the starting symmetry unless such an order lowers it. All this is at 0 K, for perfectly ordered crystals, without zero-point energy, spin–orbit coupling, a Hubbard U or long-range dispersion forces. Here r²SCAN relaxes each crystal first and searches its magnetic orders. B3LYP then relaxes it again on a coarser k-mesh, and its energy is corrected to the usual mesh by the change that r²SCAN shows between the two. In HSE06, where we tested it, that leaves an error of about 2 meV per atom in an insulator, and up to 20 in a metal. Where both functionals give a crystal no moments and a gap of over 0.15 eV, and r²SCAN shows that the coarser mesh displaces its structure, that is corrected in the same way."}, "caution": "Some of these results are doubtful; see the notes after them.", "values": {"volume_Å3_per_atom": 36.71, "density_g_per_cm3": 1.34, "formation_energy_eV_per_atom": -0.194, "band_gap_eV": 3.0, "least_direct_gap_eV": 3.07, "magnetic_order": "none"}, "structure": {"cell": {"a": 3.566, "b": 20.814, "c": 23.744}, "sites": [["Si", "4a", 0, 0.0601, 0], ["Si", "4a", 0, 0.1703, 0.0248], ["Si", "4a", 0, 0.2025, 0.5663], ["Si", "4a", 0, 0.2059, 0.4673], ["Si", "4a", 0, 0.4328, 0.9585], ["Si", "4a", 0, 0.4363, 0.0576], ["P", "4a", 0, 0.0008, 0.5816], ["P", "4a", 0, 0.1142, 0.4148], ["P", "4a", 0, 0.2312, 0.9432], ["P", "4a", 0, 0.3101, 0.5833], ["P", "4a", 0, 0.3445, 0.1101], ["P", "4a", 0, 0.4595, 0.4416]], "relaxed_in": "B3LYP", "starting_structure": "a measured one from the Crystallography Open Database", "before_relaxation": {"space_group": "Cmc2_1", "cell": {"a": 3.526, "b": 20.563, "c": 13.666}, "sites": [["Si", "4a", 0, 0.06, 0], ["Si", "4a", 0, 0.1707, 0.0422], ["Si", "4a", 0, 0.2019, 0.6147], ["Si", "4a", 0, 0.2048, 0.443], ["Si", "4a", 0, 0.4326, 0.9279], ["Si", "4a", 0, 0.4358, 0.0994], ["P", "4a", 0, 0.0003, 0.6423], ["P", "4a", 0, 0.1138, 0.3497], ["P", "4a", 0, 0.231, 0.9001], ["P", "4a", 0, 0.3104, 0.6447], ["P", "4a", 0, 0.3445, 0.1928], ["P", "4a", 0, 0.4588, 0.3975]]}}, "measured": ["The calculation began from the structure of COD 7229436 (Li et al., CrystEngComm, 2017, doi:10.1039/C7CE01676J)."], "notes_on_the_results": {"notes": ["Relaxed SiP: space group Cmc2_1, 24 atoms in the primitive cell, 36.71 Å³ per atom, 1.34 g/cm³", "Neighbours: Si1, Si2, Si3, Si4, Si5 and Si6 have 3 P at 2.28 to 2.32 Å and 1 Si at 2.35 to 2.37 Å [SiP₃, with angles of 102, 103, 110 and 114°]. P1, P2, P3, P4, P5 and P6 have 3 Si at 2.28 to 2.32 Å.", "The strongest bonds, judged by their lengths, form layers.", "Formation energy: −0.194 eV per atom, from Si (space group Fd-3m) and black P (space group Cmce; measured enthalpies usually start from red P or else from white P, which lies higher).", "Magnetism: no moments.", "r²SCAN had relaxed the crystal to 21.84 Å³ per atom.", "Band gap (B3LYP): 3.00 eV, indirect, from a point near k = (0.1, 1, 0) to Γ. The least direct gap is 3.07 eV, at the zone-boundary point k = (0, 1, 0). On this structure r²SCAN's gap is 1.99 eV, from a point near k = (0.1, 1, 0) to the zone-boundary point k = (0, 1, 0), and its least direct gap is 2.03 eV. Here k is in the reciprocal axes of the conventional cell."], "on_the_method": {"caveats": ["Its layers, chains or molecules are all but unbound in this functional, so its volume probably depends on where the relaxation stopped."]}}, "run_times": {"this_calculation": ["r²SCAN single point, 2 runs (24 atoms): 12 s (12 k-points) and 2.4 min (20 k-points, spin-polarised) on 4 vCPUs.", "r²SCAN single point (24 atoms, 48 k-points): 15 s on 16 vCPUs (AMD EPYC).", "r²SCAN relaxation, 2 runs (24 atoms): 27 s (20 k-points, 6 steps) and 29 s (135 k-points, 2 steps) on 16 vCPUs (AMD EPYC).", "B3LYP relaxation, 3 runs (24 atoms): from 5.5 min (12 k-points, 2 steps) to 3.0 h (20 k-points, 28 steps) on 16 vCPUs, summing to 3.7 h.", "r²SCAN single point with band energies, 2 runs (24 atoms, 20 k-points): 25 s (bands at 26 k-points) and 36 s (bands at 43 k-points) on 16 vCPUs (AMD EPYC).", "B3LYP single point with band energies (24 atoms, 12 k-points, bands at 3 k-points): 5.7 min on 32 vCPUs (Intel Xeon).", "Together these used 63 vCPU-hours."]}}